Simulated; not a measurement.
{"formula": "CsLiSeO4", "space_group": "P31c", "property": "relaxed structure and formation energy", "method": {"name": "r²SCAN", "program": "dft", "known_error": "On oxides and halides in our tests, it missed measured formation enthalpies by 0.07 eV per atom and volumes by 1% on average. Its competing phases and elements may have used any of our builds. Put on one zero, their energies agreed within 0.13 meV per atom in nine of ten, but about one magnetic run in fifty ended in another state."}, "notes": ["A learned potential took the relaxation's first steps, and DFT finished it. No distortion of lower symmetry was looked for, except any that an order of spins or orbitals brings, so the crystal may be unstable against one.", "The hull is built from a list of measured and predicted phases of these elements, in the same method. Most of those were relaxed by a learned potential and then loosely by DFT, which in a few left the potential's cell as it was.", "A label such as O1 counts that element's sites, in the structure's order.", "The formation energy is relative to bcc Cs, bcc Li, trigonal Se and O₂ molecules.", "Our list of phases has no other structure of this formula, so none was compared.", "The gap in r²SCAN is typically 20 to 30% too narrow, by our tests."], "values": {"formation_energy_eV_per_atom": -1.565, "energy_above_hull_meV_per_atom": 0, "cohesive_energy_eV_per_atom": 3.87, "band_gap_eV": 4.89, "gap_is_direct": true, "least_direct_gap_eV": 4.89, "density_g_per_cm3": 3.74, "volume_Å3_per_atom": 17.94, "magnetic_order": "none", "dimensions_of_bonding": 3, "is_polar": true, "nearest_neighbours_Å": {"Se–O": 1.64, "Li–O": 1.94, "Cs–O": 3.13}, "neighbours": {"Cs": "9 O (3 at 3.13, 3 at 3.23 and 3 at 3.30 Å)", "Li": "4 O (3 at 1.94 and 1 at 1.98 Å) [LiO₄ tetrahedron, angles 106 to 113°]", "Se": "4 O at 1.64 Å [SeO₄ tetrahedron]", "O1": "1 Se at 1.64 Å, 1 Li at 1.98 Å and 3 Cs at 3.23 Å", "O2": "1 Se at 1.64 Å, 1 Li at 1.94 Å and 2 Cs at 3.13 and 3.30 Å"}, "shortest_distances_of_other_pairs_Å": {"Cs–Li": 3.63}, "lowest_mixture_of_other_formulas": [{"formula": "Cs2SeO4", "space_group": "Pnma", "share_of_atoms": 0.5, "formation_energy_eV_per_atom": -1.561, "structure_is_from": "the Materials Project"}, {"formula": "Li2SeO4", "space_group": "R-3", "share_of_atoms": 0.5, "formation_energy_eV_per_atom": -1.569, "structure_is_from": "the Materials Project"}], "energy_above_that_mixture_meV_per_atom": 0}, "structure": {"cell": {"a": 5.565, "c": 9.365}, "sites": [["Cs", "2a", 0, 0, 0], ["Li", "2b", "1/3", "2/3", 0.1808], ["Se", "2b", "1/3", "2/3", 0.7941], ["O", "2b", "1/3", "2/3", 0.9697], ["O", "6c", 0.0347, 0.411, 0.7374]], "relaxed_in": "r²SCAN", "before_relaxation": {"source": "a calculated one, made by putting other elements into a structure from the Materials Project or the Crystallography Open Database and relaxing it with the learned potential PET-OMat", "space_group": "P31c", "cell": {"a": 5.643, "c": 9.537}, "sites": [["Cs", "2a", 0, 0, 0], ["Li", "2b", "1/3", "2/3", 0.18], ["Se", "2b", "1/3", "2/3", 0.7919], ["O", "2b", "1/3", "2/3", 0.9674], ["O", "6c", 0.0343, 0.4094, 0.735]]}}, "notes_on_the_results": {"notes": ["Through its 4 O, Li shares corners with 4 Se. Through its 4 O, Se shares corners with 4 Li. That count leaves out Cs.", "No moments survive from a start with parallel spins.", "The band gap is direct, at Γ."]}, "run_times": {"relaxation_and_ground_state": ["The learned potential PET-MAD, first guess at the structure, which DFT may not use (14 atoms): 12 s on 4 vCPUs (AMD EPYC).", "r²SCAN single point, 2 runs (14 atoms): 12 s (48 k-points, spin-polarised) and 21 s (196 k-points) on 4 vCPUs (Intel Xeon).", "r²SCAN relaxation (14 atoms, 48 k-points, 5 steps): 19 s on 4 vCPUs (Intel Xeon).", "r²SCAN single point with band energies, 2 runs (14 atoms, 48 k-points): 10 s (bands at 3 k-points) and 11 s (bands at 51 k-points) on 4 vCPUs.", "Together these used 5.7 vCPU-minutes."]}}